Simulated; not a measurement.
{"formula": "BaYAuSe3", "space_group": "Cmcm", "property": "band gap", "method": {"name": "HSE06, without phonons or spin–orbit coupling, but for the values that name the coupling", "program": "dft", "known_error": "In our tests on 150 semiconductors to which it gave 1 to 4 eV, HSE06 missed the measured gap by 0.3 eV on average, and was up to about 1 eV too narrow in ionic ones."}, "notes": ["HSE06's band edges were sought on its k-mesh, at points where the ground state's bands lie at or near their edges, and where its own levels pointed to a narrower gap. So a place that symmetry doesn't fix is usually taken from those bands, and is only rough.", "The change that spin–orbit coupling makes to the gap is from HSE06 made self-consistent with it.", "In our tests on 16 gaps under 4 eV, HSE06 with the coupling was 0.2 eV narrower than measured on average, and it can be 1 eV narrower in an ionic crystal.", "Coordinates of k are in the reciprocal axes of the conventional cell."], "structure": {"cell": {"a": 4.213, "b": 14.101, "c": 10.664}, "sites": [["Ba", "4c", 0, 0.2481, 0.25], ["Y", "4a", 0, 0, 0], ["Au", "4c", 0, 0.5368, 0.25], ["Se", "4c", 0, 0.9213, 0.25], ["Se", "8f", 0, 0.3615, 0.5485]], "relaxed_in": "r²SCAN+rVV10", "starting_structure": "a calculated one from the Alexandria database"}, "values": {"band_gap_eV": 1.94, "gap_type": "indirect", "valence_top_at": "Γ", "conduction_bottom_at": "zone-boundary point k = (0, 1, 0)", "least_direct_gap_eV": 2.2, "least_direct_gap_at": "near k = (0, 0.5, 0)", "band_gap_with_spin_orbit_eV": 1.88, "least_direct_gap_with_spin_orbit_eV": 2.14}, "ground_state": {"method": "r²SCAN+rVV10", "program": "dft", "energy_above_hull_meV_per_atom": 16, "band_gap_eV": 1.5, "band_gap_with_spin_orbit_eV": 1.45, "magnetic_order": "none"}, "run_times": {"this_property": ["HSE06 single point with band energies, 2 runs (12 atoms, bands at 1 k-point): 17 s (12 k-points) and 36 s (48 k-points) on 16 vCPUs (AMD EPYC).", "HSE06+SOC single point with band energies (12 atoms, 12 k-points, bands at 1 k-point): 59 s on 32 vCPUs (AMD EPYC).", "Together these used 46 vCPU-minutes."]}}